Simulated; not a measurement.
{"formula": "LiTl3Br4", "space_group": "Pmn2_1", "property": "orbital make-up of the electronic states", "method": {"name": "r²SCAN+rVV10, with Löwdin's projections of the states", "program": "our DFT code", "known_error": "In our tests on 61 crystals, our DFT code and VASP agreed within 0.05 eV on a centre and 1 point on a share nine times in ten, but another choice of orbitals often changes a share by 10 to 60% of itself, and typically moves a centre by 0.1 eV, or by 0.3 for an early metal's d and 0.7 for a metal's p."}, "notes": ["Our DFT code projects the states on free atoms' orbitals, made orthogonal by Löwdin's method, and our own script averages over energy, so counts and shares are approximate.", "A shell's centre is the mean energy of the middle 80% of its filled states, over all its element's atoms, and its marks are the means around their 10% and 90% points. Its count includes its share of the bonds, so a formally empty shell has one too.", "Energies are from the valence-band top, and states are counted down to −17 eV. A shell may have gaps between its marks, so its centre is a mean and needn't be a level. Weight in a distant band can pull a mark far out, and the centre too.", "The shares of the highest filled and the lowest empty state are means over any states that are degenerate with them. Those within 0.3 eV can differ, since a flatter band nearby can outweigh that state.", "The rest of the states lies in shells that aren't named, such as most elements' outer s, or in no orbital, as between the atoms. Most metals' empty p shells aren't projected on, so their neighbours' counts and shares take in part of that weight.", "These states are calculated without spin–orbit coupling, which would split Br 4p and Tl 6p.", "The remaining notes are on the crystal's structure and ground state.", "Without spin–orbit coupling, the gap in r²SCAN+rVV10 of a halide of Tl or Pb is typically about 10% too narrow.", "With spin–orbit coupling a gap in r²SCAN+rVV10 is usually too narrow, so it needn't be nearer the real one than the gap without."], "structure": {"cell": {"a": 9.061, "b": 9.72, "c": 6.432}, "sites": [["Li", "2a", 0, 0.2157, 0], ["Tl", "2a", 0, 0.9115, 0.4376], ["Tl", "4b", 0.1891, 0.6536, 0.9255], ["Br", "2a", 0, 0.2428, 0.4025], ["Br", "2a", 0, 0.9602, 0.9384], ["Br", "4b", 0.248, 0.3287, 0.9192]], "relaxed_in": "r²SCAN+rVV10", "starting_structure": "a calculated one from the Alexandria database"}, "values": {"filled_shells": {"Tl 6s": {"electrons_per_atom": 1.9, "centre_eV": -3.81, "lower_mark_eV": -5.3, "upper_mark_eV": -0.5}, "Tl 6p": {"electrons_per_atom": 0.9, "centre_eV": null, "lower_mark_eV": null, "upper_mark_eV": -1.2}, "Br 4p": {"electrons_per_atom": 5.5, "centre_eV": -1.81, "lower_mark_eV": -3.3, "upper_mark_eV": -0.7}}, "shares_within_0.3_eV_of_the_valence_band_top_percent": {"Br 4p": 62, "Tl 6s": 33, "Tl 6p": 3, "the rest": 1}, "shares_within_0.3_eV_of_the_conduction_band_bottom_percent": {"Tl 6p": 82, "Br 4p": 5, "Tl 6s": 2, "the rest": 11}, "shares_of_the_highest_filled_state_percent": {"Br 4p": 64, "Tl 6s": 33, "Tl 6p": 2, "the rest": 1}, "shares_of_the_lowest_empty_state_percent": {"Tl 6p": 86, "Tl 6s": 2, "Br 4p": 1, "the rest": 10}}, "ground_state": {"method": "r²SCAN+rVV10", "program": "our DFT code", "energy_above_hull_meV_per_atom": 95, "magnetic_order": "none"}, "notes_on_the_results": {"notes": ["Part of Tl 6p lies far down, among the s bands, which pull its lower mark down to −14.1 eV, and can pull its centre too, which comes out at −3.83 eV, so neither is given as a value."]}, "run_times": {"this_property": ["Our DFT code, r²SCAN+rVV10 single point with density of states (16 atoms, 36 k-points, 324-point k-mesh for the density of states): 83 s on 16 vCPUs (Intel Xeon)."]}}